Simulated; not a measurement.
{"title": "Diffusion of Mg through HfN, by Hf vacancies", "series": ["Guests in HfN, on the Hf site", "Mg in conducting nitrides, on a metal's site"], "method": "Plane-wave PAW DFT in our DFT code, in a neutral periodic cell of the ideal crystal, of fixed size, at 0 K, with no zero-point energy or spin–orbit coupling. The learned potential PET-OMat-S 1.0 proposed starting structures, and gives none of the values. r²SCAN relaxed them with quicker settings: a 2×2×2 k-mesh, a smearing of 0.2 eV, coarser grids, larger cores for a host's late metals, and plane waves that fade out around 390 eV. r²SCAN's energies are single points at those structures, on a 6×6×6 mesh (interpolated from a coarser one) with that cutoff at 510 eV and a search for lower electronic and magnetic states, and are extrapolated from a smearing of 0.1 eV to none. PBEsol, RPBE and optB86b-vdW gave single points on the coarse mesh, with spin only where r²SCAN has moments and with those structures stretched to each one's own lattice, and take r²SCAN's correction for the mesh.", "search": "The potential found 3 forms and tried 28 paths between them. r²SCAN then made 4 relaxations, screened the saddles that could matter by single points, and made 2 climbing-image elastic bands, from bent starts. No saddle's vibrations were calculated. The search allows one vacancy, within 5.8 Å of the guest, and at most one host atom on a wrong site, so it leaves out clusters of vacancies. This is diffusion through the perfect lattice, while in a real film grain boundaries are often much faster.", "definitions": "The migration barrier is the highest saddle of the lowest path found on which the guest can travel without end, over the defect's lowest form. The pair has to travel as a whole, so the vacancy must also get round the guest, or leave it and come back. A binding energy is positive where the two attract. The activation energies are the highest saddle over the lone guest on its site, with and without the cost of making the vacancy, and hold at low temperature while few guests are paired. But where a vacancy costs less than the binding energy, most guests on these sites are paired in equilibrium, so the one with equilibrium vacancies counts from the pair, and equals the migration barrier. Clusters aren't allowed for. A guest that prefers another sort of site has to pay that difference too. A removed host atom goes to a reservoir at either of two limits. Each is where the host meets that pure element (hexagonal close-packed Hf; N₂ gas) or, if that comes first, where the other element's vacancies cost nothing. Each method has its own limits, which are named as in r²SCAN. These are outer bounds, which ignore antisites, the host's other compounds and any that the guest would form. A relaxation volume is by how much the defect would swell a free crystal, and directions are on the conventional cell's three axes.", "known_errors": "Against measurements, the main method's activation energies with equilibrium vacancies, taken at a pure element's chemical potential or midway between the two and not at these records' narrower limits, were 51% off on average (2.25 eV, and at worst 101% too high, for Mo in MoSi₂) for 10 cases in TiC, ZrC, NbC, NiAl, MoSi₂, TiSi₂, CoSi₂ and TiN, and 9 were too high. That misses our mark for the values. The other functionals erred alike. The cell's size and the search's limits explain a part. The rest, which wasn't tested, is probably that real samples are off stoichiometry, and diffuse by clusters of defects or along boundaries. So diffusion in a real film may be many decades faster. The barrier wasn't checked apart from the other terms. In tests, a final mesh 1.6 times as dense moved 9 barriers by 0.01 eV on average (0.4% of their size, and 0.03 eV at most), and 21 vacancies' formation energies by 0.03 eV on average (1.4% of their size, and 0.13 eV at most). Cells of twice the size moved 14 barriers by 0.09 eV on average (3.0% of their size, and 0.39 eV at most), and 12 vacancies' formation energies by 0.07 eV on average (2.3% of their size, and 0.29 eV at most). VASP in our DFT code's place moved 7 barriers by 0.01 eV on average (0.3% of their size, and 0.02 eV at most), and 4 vacancies' formation energies by 0.01 eV on average (0.3% of their size, and 0.02 eV at most). The search can miss a lower path or form. Of 53 routes that a test searched again, twice as hard and with other potentials, 4 ended with a saddle or a resting form over 0.1 eV lower, and 2 with one that much higher, by up to 23% of the barrier. Binding energies are less sure in proportion. The denser mesh moved 7 of them by 0.03 eV on average (9% of their size, and 0.06 eV at most), and the larger cells moved 10 by 0.04 eV (10%, and 0.14 eV at most).", "host": {"name": "HfN", "structure": "rock salt", "space_group": "Fm-3m (225)", "r²SCAN lattice constants, Å": [4.526, 4.526, 4.526], "r²SCAN bulk modulus, GPa": 282, "supercell": "128 sites, at least 12.8 Å from their images", "formation energy, eV per atom": {"r²SCAN": -1.88, "PBEsol": -1.88, "RPBE": -1.46, "optB86b-vdW": -1.88}, "r²SCAN mean Bader charges, e": {"Hf": 2.02, "N": -2.02}, "r²SCAN chemical potentials, in eV from the pure elements'": {"Hf-rich (where N vacancies cost nothing)": {"Hf": -0.43, "N": -3.33}, "N-rich (where Hf vacancies cost nothing)": {"Hf": -1.31, "N": -2.44}}}, "values": {"migration barrier, eV": {"r²SCAN": 4.44, "PBEsol": 4.55, "RPBE": 4.1, "optB86b-vdW": 4.44}, "vacancy's formation energy, eV": {"against pure Hf": {"r²SCAN": 1.31, "PBEsol": 2.24, "RPBE": 1.14, "optB86b-vdW": 1.97}, "Hf-rich (where N vacancies cost nothing)": {"r²SCAN": 0.89, "PBEsol": 1.9, "RPBE": 0.77, "optB86b-vdW": 1.66}, "N-rich (where Hf vacancies cost nothing)": {"r²SCAN": 0.0, "PBEsol": 0.0, "RPBE": 0.0, "optB86b-vdW": 0.0}}, "activation energy with equilibrium vacancies, eV": {"Hf-rich (where N vacancies cost nothing)": {"r²SCAN": 5.3, "PBEsol": 6.42, "RPBE": 4.85, "optB86b-vdW": 6.08}, "N-rich (where Hf vacancies cost nothing)": {"r²SCAN": 4.44, "PBEsol": 4.55, "RPBE": 4.1, "optB86b-vdW": 4.44}}, "binding energy of the lowest pair, eV": {"r²SCAN": 0.02, "PBEsol": 0.02, "RPBE": 0.02, "optB86b-vdW": 0.03}, "activation energy at a fixed concentration of vacancies, eV": {"r²SCAN": 4.42, "PBEsol": 4.52, "RPBE": 4.09, "optB86b-vdW": 4.42}, "r²SCAN binding energy of a pair 5.54 Å apart, eV": 0.0, "the path's highest hop that moves the guest": {"in which": "the guest moves 2.99 Å", "its top over the lowest pair, eV": {"r²SCAN": 2.48, "PBEsol": 2.46, "RPBE": 2.22, "optB86b-vdW": 2.43}}, "directions": "That barrier is for travel in all three dimensions.", "agreement": "r²SCAN, PBEsol, RPBE and optB86b-vdW put the migration barrier from 4.10 to 4.55 eV, a spread of 10% of r²SCAN's value."}, "rates": {"about": "Each is log₁₀ of a rate in s⁻¹, as ν exp(−E/kT) with that functional's energy. ν is 3.5 THz, the frequency in a sine-shaped well of the limiting hop's r²SCAN height, length and mass. That leaves out the entropy and the number of equivalent hops, which can add two or more decades, and an error of 0.1 eV is 0.75 decades at 400 °C.", "one pair's passages over the highest saddle": {"100 °C": {"r²SCAN": -47.4, "PBEsol": -48.9, "RPBE": -42.9, "optB86b-vdW": -47.5}, "400 °C": {"r²SCAN": -20.7, "PBEsol": -21.5, "RPBE": -18.2, "optB86b-vdW": -20.7}, "800 °C": {"r²SCAN": -8.3, "PBEsol": -8.8, "RPBE": -6.7, "optB86b-vdW": -8.3}}}, "the lowest form, in r²SCAN": {"form": "The guest is on a site of Hf, 0.01 Å from its centre. Empty site: Hf (4.5 Å from the guest).", "guest's nearest atoms' distances, Å": {"N": [2.16, 2.22, 2.25, 2.25, 2.25, 2.26]}, "guest's Bader charge, e": 1.72, "guest's Bader volume, Å³": 4.6, "guest's moment, μB": 0.0, "relaxation volume, Å³": -5.2, "atoms around the guest (x y z from it, Å)": "N 2.16 0.00 0.00; N -2.22 0.00 0.00; N 0.02 2.25 0.00; N 0.02 0.00 2.25; N 0.01 0.00 -2.25; N 0.02 -2.25 0.00; Hf -2.23 2.25 0.00; Hf 0.01 2.24 -2.24; Hf -2.23 0.00 2.25; Hf -2.24 0.00 -2.25; Hf -2.24 -2.25 0.00; Hf 0.01 -2.25 2.24; Hf 0.02 2.24 2.25; Hf 0.01 -2.25 -2.25; Hf 2.31 2.19 0.00; Hf 2.31 0.00 2.19; Hf 2.31 0.00 -2.19; Hf 2.31 -2.19 0.00"}, "the highest saddle, in r²SCAN": {"on a hop in which": "an atom of Hf moves 3.03 Å", "that atom's nearest atoms' distances, Å": {"N": [1.98, 2.01, 2.18, 2.21]}, "guest's nearest atoms' distances, Å": {"N": [2.06, 2.12, 2.13, 2.3, 2.33, 2.63], "Hf": [2.62]}, "guest's Bader charge, e": 1.7, "guest's Bader volume, Å³": 4.6, "guest's moment, μB": 0.0, "relaxation volume, Å³": 2.2, "atoms around the guest (x y z from it, Å)": "N 0.14 2.05 -0.13; N -2.11 -0.23 -0.12; N 0.13 -0.23 2.12; N 0.25 -0.32 -2.27; N 2.30 -0.30 -0.22; Hf 1.28 -1.95 -1.20; N -0.07 -2.62 0.07; Hf -2.14 2.04 -0.14; Hf 0.15 2.04 2.14; Hf -2.12 -0.24 2.13; Hf 0.15 2.02 -2.40; Hf -2.06 -0.30 -2.38; Hf 2.42 2.03 -0.14; Hf 2.39 -0.29 2.07; Hf -2.17 -2.50 -0.16; Hf 0.17 -2.50 2.17"}, "path": {"about": "Energies here are r²SCAN's with the quicker settings, over form A, which is the lowest with the final ones. These hops can be repeated without end, and each round advances the guest by 1.6 Å along [1 -1 0] on average.", "forms": {"A": {"energy, eV": 0.0, "form": "The guest is on a site of Hf, 0.01 Å from its centre. Empty site: Hf (4.5 Å from the guest)."}, "B": {"energy, eV": 0.34, "form": "The guest is on a site of Hf, 0.11 Å from its centre. Empty site: Hf (3.1 Å from the guest)."}}, "hops": [{"from": "B", "to": "B", "in which": "an atom of Hf moves 3.03 Å", "top, eV": 4.53}, {"from": "B", "to": "B", "in which": "the guest moves 2.99 Å", "top, eV": 2.51}]}, "run_times": ["r²SCAN relaxation of the perfect supercell, in our DFT code (128 atoms): 129 s on 16 vCPUs (AMD EPYC).", "r²SCAN single points at the full cutoff, on the fine mesh with a search for lower electronic states, and on the coarse mesh, in our DFT code, 6 runs (127 to 128 atoms): 49 to 77 s each on one H100.", "single points in PBEsol, RPBE, optB86b-vdW, in our DFT code, 2 runs (127 to 128 atoms): 206 to 272 s each on 8 vCPUs (AMD EPYC).", "relaxations of a reference crystal or molecule in each functional, in our DFT code, 8 runs (2 atoms): 6 to 22 s each on 8 vCPUs (AMD EPYC).", "a search for forms and paths with the learned potential PET-OMat-S 1.0, which only proposes structures (127 atoms): 464 s on 8 vCPUs (AMD EPYC).", "a stretch of the search for the lowest path, which is many r²SCAN relaxations and elastic bands, in our DFT code (127 atoms): 75 s on one H100.", "single points in PBEsol, RPBE, optB86b-vdW, in our DFT code, 2 runs (127 to 128 atoms): 16 to 30 s each on one H100.", "a search for single sites' forms with the learned potential PET-OMat-S 1.0, which only proposes structures, 2 runs (127 to 128 atoms): 50 to 274 s each on 4 vCPUs (Intel Xeon).", "r²SCAN relaxations of one site, in our DFT code, 2 runs (127 to 128 atoms): 121 to 139 s each on 8 vCPUs (AMD EPYC).", "r²SCAN single points at the full cutoff, on the fine mesh with a search for lower electronic states, and on the coarse mesh, in our DFT code (127 atoms): 830 s on 32 vCPUs (Intel Xeon)."]}